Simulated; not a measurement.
{"property": "capture of carriers at a defect's level", "host": "monoclinic HfO₂", "formula": "HfO2", "space_group": "P2_1/c", "defect": "Ba on a site of Hf next to S on a site of O", "symbol": "Ba_Hf–S_O", "level": "(+2/+1)", "lies_on": "site 2 of O's 2 kinds (3 Hf at a mean 2.08 Å in the crystal)", "method": "Every value is calculated by DFT, and not measured, in our plane-wave PAW DFT code. Each is under its method's name: the screened hybrid HSE06; DD-r²SCAN, which is r²SCAN with a share of 1/ε∞ = 0.22 of unscreened exact exchange; the middle-range hybrid HISS; or plain r²SCAN, whose gap is too narrow. The cell has 144 sites, on r²SCAN's lattice, with one mean-value k-point and smooth cutoffs centred on 510 eV (HSE06 and HISS) and 540 eV (DD-r²SCAN and r²SCAN). Each charge's start came from a search of many sites, shapes and spins in r²SCAN and HSE06, on an earlier build. HSE06 relaxed those starts. To find two states that a downhill path joins, one charge's structure is then given the other charge and relaxed. Each method relaxed both states at those spins, and followed each along the line through the minima, with closed shells kept unpolarised. Lower electronic states were searched for at both minima's structures, and not at the other points. The points take a looser SCF tolerance than the default, which moved a test's energy by under 0.2 meV. Where the carrier leaves its orbital on the defect, the difference of the two curves is extended as a straight line. Levels have Kumagai and Oba's correction (Phys. Rev. B 89, 195205), and count from that method's own band edges. The ions beyond the cell are added, as a second vibration that a point charge displaces, to the relaxation energies, Huang–Rhys factors, light, barriers and cross-sections. Cross-sections follow Alkauskas, Yan and Van de Walle (Phys. Rev. B 90, 075202), on each method's anharmonic curves. All take HSE06's electron–phonon coupling with the bands within 26 meV of the edge, uncorrected for the cell's charge, and a point charge's Sommerfeld factor at HSE06's harmonic mean mass. That analysis is by our own code. There is no spin–orbit coupling, dispersion term, vibrational entropy or narrowing of the gap by vibrations.", "lab_check": {"result": "This kind missed most of the marks that were set before it was compared with measurements. Only its levels passed. The figures are HSE06's, mostly for Si, Ge and GaN, and no gate oxide or silicon nitride was checked.", "levels": "Passed in HSE06 and DD-r²SCAN, and missed in the other two. 55 of 57 were found, and missed by 0.13 eV on average (10% of the gap), and by up to 0.67. DD-r²SCAN's missed by 0.13, HISS's by 0.18 and r²SCAN's by 0.28. Differences within a host missed by 0.14 eV, which is 90% of their mean size, though those over 0.2 eV had the right sign in 93% of pairs. The only three in oxides (Ga₂O₃ and ZnO) were all about 0.4 eV too shallow (34 to 71% of their depth). HSE06's gaps of GaN and AlN are 8% too narrow, and the other hybrids' 5 to 16% too wide. Oxides' gaps may be further off.", "relaxation_energies": "Missed. 20 were too large by 0.17 eV on average (53% of the measured mean), as an offset and not a factor, and the other hybrids' were larger still. In GaN about 0.07 eV of that comes from how the measured ones are defined. Changes within a host were good to 28%, and those over 0.1 eV had the right sign in 96% of pairs. Ten phonon energies were 37% too low, largely as they leave out the ions beyond the cell.", "light": "Missed. All 16 energies were too low, by 0.45 eV on average (17%; DD-r²SCAN's missed by 12% and HISS's by 11%) and by up to 1.3 in ZnO, though changes over 0.2 eV within a host all had the right sign. Ten widths in GaN were within 11% on average, but their order was unreliable.", "cross_sections": "Missed badly. 30 of 44 got a value. The 16 that release under three times their relaxation energy were off by a median factor of 10, and by up to 10⁵. The other 14 were off by a median factor of about 6,000, and by up to 10¹⁰ or more, nearly all too low, as were all 7 at attractive centres.", "barriers": "Missed. The cross-sections' own had a value for only 11, which missed by 0.02 eV on average, or as much as their size. Of the 16 classical barriers on the curves, 8 were under 0.1 eV, and the rest were 0.12 to 2.3 eV. So a high barrier or a small cross-section here doesn't show that the real capture is slow."}, "known_error": "A random sample, of 69 levels of 25 defects, was repeated in HSE06 in a cell about twice as large, at one k-point. In gaps over 2 eV the levels moved by 0.3% of the gap on average, the relaxation energies by 1.5% of their mean and the barriers by 5% of theirs. In narrower gaps those were 1.3%, 7% and 27%, the last mostly in a few cases. Cross-sections typically moved under twofold, but at worst by over 10⁵ (in Ge). By the later, fuller set of those repeats, about one in nine distances between the minima, and one in seven Huang–Rhys factors, moved by 10% or more. Searching 26 crossings in all coordinates changed their barriers by about 20% of their mean, and lowered 5 by over 0.1 eV. In a small cell, VASP's HSE06 repeated 172 sums of the two relaxation energies to 0.3% of their mean in the wider gaps, and to 0.5% in the narrower. In one more it ended in another electronic state, and was 55% higher. A barrier that rests on an extended curve is rough. Searching 61 defects again, with three times the random moves, found a lower state at 7 of their 183 stable charges (4%).", "definitions": "Q is the mass-weighted distance along the straight line from the higher charge's minimum (x = 0) to the lower's (x = 1). A charge's relaxation energy is its energy at the other's structure above its own minimum. Its phonon energy is from the cell's curvature along Q about that minimum, and its Huang–Rhys factor counts the phonons in its relaxation. A barrier on the curves is the least classical energy at which the two states meet, with the carrier at its band's edge. Tunnelling or a crossing off the line can make a real activation energy far lower, and a repulsive centre's field adds to it. Marcus's is (released − λ)²/4λ, for the mean relaxation energy λ, where the two are within twofold. A capture is inverted if it releases more than the final charge's relaxation energy. Light's energies are vertical ones, between the level and that band's edge. They're given where they lie in the gap and both charges keep the carrier on the defect, and don't show that it glows. A width is at half height, for a Gaussian. It takes one vibration along the line for all those in the cell, and so is narrower than they would give wherever soft and stiff ones both take part. A cross-section is for direct capture by many phonons alone, into one final structure, and is the coefficient over √(3kT/m), with the density-of-states mass. It leaves out capture through excited or hydrogen-like states, other vibrations, Auger capture and light, so a real one can be far larger. The carrier is taken to be in its band, though many oxides trap holes by themselves. A host's atom between the sites, with an empty site beside it, has sometimes just swung aside by about 1 Å, with its bonds whole. A small v is a vacancy.", "notes_with_values_in_HSE06_unless_they_name_another_method": ["In this host HSE06 traps a hole with no defect, about 0.11 eV from its band's edge. So a defect binds one only by as much as its level is deeper than that.", "Some of these results are doubtful; see the notes after them."], "band_gap_eV": {"HSE06": 5.72, "DD-r²SCAN": 6.58, "HISS": 6.58, "r²SCAN": 4.59}, "level_above_valence_band_eV": {"HSE06": 4.09, "DD-r²SCAN": 4.52, "HISS": 4.71, "r²SCAN": 3.32}, "distance_between_the_minima_u½Å": {"HSE06": 4.32, "DD-r²SCAN": 4.41, "HISS": 4.39, "r²SCAN": 4.37}, "longest_move_of_an_atom_Å": {"HSE06": 0.34, "DD-r²SCAN": 0.34, "HISS": 0.35, "r²SCAN": 0.33}, "part_of_each_relaxation_energy_from_ions_beyond_the_cell_eV": 0.28, "states": [{"charge": 2, "net_spin_μB": 0, "structure_in_HSE06": "One S lies between the sites, with 2 O at 1.62 to 1.63 Å, 3 Hf at 2.47 to 3.09 Å and 1 Ba at 3.12 Å. One Ba lies 0.82 Å from a 7-fold site of Hf, with 9 O at 2.30 to 3.17 Å and 1 S at 3.12 Å. A 3-fold site of O is empty, 3.40 Å from the S and 1.35 Å from the Ba. Those two atoms are 3.12 Å apart.", "relaxation_energy_eV": {"HSE06": 1.25, "DD-r²SCAN": 1.3, "HISS": 1.34, "r²SCAN": 1.19}, "phonon_energy_meV": {"HSE06": 21, "DD-r²SCAN": 21, "HISS": 21, "r²SCAN": 20}, "Huang_Rhys_factor": {"HSE06": 50.0, "DD-r²SCAN": 53.0, "HISS": 54.0, "r²SCAN": 49.0}}, {"charge": 1, "net_spin_μB": 1, "structure_in_HSE06": "One S lies between the sites, with 2 O at 1.61 to 1.63 Å, 3 Hf at 2.47 to 3.10 Å and 1 Ba at 3.08 Å. One Ba lies 0.68 Å from a 7-fold site of Hf, with 9 O at 2.31 to 3.32 Å and 1 S at 3.08 Å. A 3-fold site of O is empty, 3.37 Å from the S and 1.51 Å from the Ba. Those two atoms are 3.08 Å apart.", "relaxation_energy_eV": {"HSE06": 1.29, "DD-r²SCAN": 1.37, "HISS": 1.4, "r²SCAN": 1.2}, "phonon_energy_meV": {"HSE06": 22, "DD-r²SCAN": 23, "HISS": 23, "r²SCAN": 21}, "Huang_Rhys_factor": {"HSE06": 48.0, "DD-r²SCAN": 51.0, "HISS": 51.0, "r²SCAN": 46.0}}], "electron_capture": {"reaction": "Ba_Hf–S_O(+2) + e⁻ → Ba_Hf–S_O(+1)", "centre": "attractive", "energy_released_eV": {"HSE06": 1.63, "DD-r²SCAN": 2.06, "HISS": 1.87, "r²SCAN": 1.26}, "barrier_rests_on_an_extended_curve_in": "HSE06, DD-r²SCAN, HISS and r²SCAN", "barrier_on_the_curves_eV": {"HSE06": 0.02, "DD-r²SCAN": 0.09, "HISS": 0.04, "r²SCAN": 0.0}, "Marcus's_barrier_eV": {"HSE06": 0.03, "DD-r²SCAN": 0.1, "HISS": 0.04, "r²SCAN": 0.0}, "emitted_light_eV": {"HSE06": 0.34, "DD-r²SCAN": 0.69, "HISS": 0.46, "r²SCAN": 0.07}, "its_width_at_0_K_eV": {"DD-r²SCAN": 0.49}, "absorbed_light_that_frees_the_carrier_eV": {"HSE06": 2.87, "DD-r²SCAN": 3.36, "HISS": 3.21, "r²SCAN": 2.45}, "doubts_on_the_cross_section": "An attractive centre often captures much faster through its hydrogen-like states.", "direct_multiphonon_cross_section_at_300_K_cm²": {"HSE06": 2.8e-16, "DD-r²SCAN": 4.3e-17, "HISS": 1.7e-16, "r²SCAN": 5.8e-16}, "its_range_among_the_hybrids_in_decades": 0.8, "in_HSE06": {"coupling_eV_per_u½Å": 0.0007, "coupling_taken_at": "Ba_Hf–S_O(+1)", "Sommerfeld_factor_at_300_K": 21.0, "coefficient_at_300_K_cm³_per_s": 2.6e-09, "cross_section_cm²": {"150 K": 4.5e-16, "450 K": 2e-16}, "its_activation_energy_near_300_K_eV": -0.02}}, "hole_capture": {"reaction": "Ba_Hf–S_O(+1) + h⁺ → Ba_Hf–S_O(+2)", "centre": "repulsive", "energy_released_eV": {"HSE06": 4.09, "DD-r²SCAN": 4.52, "HISS": 4.71, "r²SCAN": 3.32}, "barrier_on_the_curves_eV": {"DD-r²SCAN": "over 2.5", "HISS": "over 2.5"}, "Marcus's_barrier_eV": {"HSE06": 1.58, "DD-r²SCAN": 1.91, "HISS": 2.03, "r²SCAN": 0.95}, "emitted_light_eV": {"HSE06": 2.85, "DD-r²SCAN": 3.22, "HISS": 3.37, "r²SCAN": 2.13}, "its_width_at_0_K_eV": {"HSE06": 0.49, "DD-r²SCAN": 0.49, "HISS": 0.5, "r²SCAN": 0.48}, "absorbed_light_that_frees_the_carrier_eV": {"HSE06": 5.38, "DD-r²SCAN": 5.89, "HISS": 6.11, "r²SCAN": 4.52}, "doubts_on_the_cross_section": "In HSE06 the capture releases over three times its relaxation energy, where one vibration gives far too little, and other routes usually take over. The coupling along the line is very weak, as it is where symmetry forbids it, so other vibrations, or a band just past the edge, may carry the capture.", "direct_multiphonon_cross_section_at_300_K_cm²": {"HSE06": "under 1e-24", "DD-r²SCAN": "under 1e-24", "HISS": "under 1e-24", "r²SCAN": "under 1e-24"}, "in_HSE06": {"coupling_eV_per_u½Å": 0.0021, "coupling_taken_at": "Ba_Hf–S_O(+2)", "Sommerfeld_factor_at_300_K": 0.0014}}, "agreement_between_methods": {"the_level_lies": {"in the gap's upper half": "HSE06, DD-r²SCAN, HISS and r²SCAN"}, "the_lower_barrier_on_the_curves_is": {"the electron's": "HSE06, DD-r²SCAN, HISS and r²SCAN"}, "the_electron's_capture_is": {"inverted": "HSE06, DD-r²SCAN, HISS and r²SCAN"}, "the_hole's_capture_is": {"inverted": "HSE06, DD-r²SCAN, HISS and r²SCAN"}, "range_of_λ_among_the_hybrids_as_percent_of_its_mean": 8}, "atoms_in_HSE06": {"orbital_that_takes_the_carrier": "By Löwdin's projections at x = 0.5 and one k-point, which can make like atoms differ, it has 29% on Hf2 (mostly d), 27% on Hf1 (mostly d) and 18% on Ba1 (mostly d), and 4% on the half of the atoms that is furthest from the defect.", "bonds_and_near_distances_that_change_most_Å_from_+2_to_+1": ["Hf1–Hf2 3.81 → 3.50", "Hf5–O3 2.337 → 2.153", "O9–Ba1 3.167 → 3.318", "O11–Ba1 3.068 → 2.930", "O8–Ba1 2.754 → 2.885", "Hf1–O12 1.983 → 2.097", "O10–Ba1 2.992 → 3.095"], "columns": "atom | place at x = 0, in Å from the defect's middle | move to x = 1, in Å | moments at x = 0 and 1, in μB | Bader charges likewise", "nearest_atoms": ["S1 | 0.06 -2.03 0.64 | 0.02 0.02 0.00 | 0.00 0.00 | 1.18 1.19", "Ba1 | -0.63 0.79 -0.52 | -0.14 -0.07 -0.02 | 0.00 0.20 | 1.56 1.44", "O1 | -0.11 -0.68 1.51 | 0.03 0.02 -0.01 | 0.00 0.01 | -1.34 -1.35", "O2 | 0.07 -1.53 -0.91 | 0.02 -0.01 -0.01 | 0.00 0.00 | -1.33 -1.33", "O3 | 2.61 1.76 0.69 | 0.32 0.04 0.11 | 0.00 0.05 | -1.42 -1.44", "O4 | 0.05 -3.19 2.59 | 0.00 0.00 0.00 | 0.00 0.00 | -1.32 -1.33", "O5 | -2.02 1.86 -2.00 | -0.04 0.04 -0.05 | 0.00 0.00 | -1.38 -1.38", "O6 | 0.64 -4.09 -0.21 | 0.01 0.00 0.00 | 0.00 0.00 | -1.32 -1.33", "Hf1 | 1.91 3.00 -0.94 | -0.03 -0.13 0.11 | 0.00 0.28 | 2.72 2.48", "Hf2 | 1.54 0.59 1.99 | 0.03 0.08 -0.11 | 0.00 0.27 | 2.70 2.49", "Hf3 | 1.97 -2.50 -0.85 | 0.01 0.00 0.00 | 0.00 0.00 | 2.70 2.69", "O7 | -2.39 1.86 0.84 | -0.03 0.03 0.02 | 0.00 0.00 | -1.39 -1.39", "Hf4 | -1.78 -2.10 2.31 | 0.01 0.01 0.00 | 0.00 0.00 | 2.71 2.71", "O8 | 0.90 1.95 -2.49 | 0.00 0.02 -0.04 | 0.00 0.01 | -1.39 -1.39", "O9 | 0.12 1.98 2.32 | 0.02 0.05 0.05 | 0.00 0.02 | -1.38 -1.39", "O10 | -0.01 3.67 -0.99 | -0.01 0.01 -0.01 | 0.00 0.01 | -1.38 -1.38", "O11 | -2.76 -1.02 0.74 | 0.00 0.01 -0.01 | 0.00 0.00 | -1.39 -1.39", "Hf5 | 3.56 3.25 2.21 | 0.03 0.00 0.02 | 0.00 0.01 | 2.76 2.76", "O12 | 2.85 4.34 -2.05 | -0.02 -0.04 0.03 | 0.00 0.02 | -1.38 -1.40"]}, "curves_in_HSE06": {"columns": "x | Q in u½Å | the cell's energy in eV above its own minimum, of Ba_Hf–S_O(+2) | of Ba_Hf–S_O(+1). Brackets mark a point that the curve leaves out, as one charge's electrons are changing their state there or before it, and a dash one that wasn't obtained.", "points": ["-1.65 | -7.14 | 2.615 | –", "-1.22 | -5.28 | 1.407 | –", "-0.80 | -3.46 | 0.601 | –", "-0.39 | -1.66 | 0.138 | (1.533)", "0.00 | 0.00 | 0.000 | 1.003", "0.25 | 1.08 | 0.059 | 0.588", "0.50 | 2.16 | 0.237 | 0.269", "0.75 | 3.24 | 0.538 | 0.069", "1.00 | 4.32 | 0.963 | 0.000", "1.36 | 5.86 | 1.798 | 0.149", "1.72 | 7.41 | 2.902 | 0.609", "2.08 | 8.97 | 4.295 | 1.407", "2.45 | 10.58 | 6.034 | 2.606"]}, "host_crystal": {"primitive_cell_Å": ["5.1136 0.0000 -0.0068", "0.0000 5.1816 0.0000", "-0.8647 0.0000 5.2237"], "supercell_matrix": [[-1, 2, -1], [1, 2, 1], [2, -1, -1]], "nearest_image_Å": 12.4, "means_over_directions_in_r²SCAN": {"optical_permittivity": 4.55, "static_permittivity": 17.6, "mean_longitudinal_optical_phonon_meV": 83}, "masses_of_one_band_and_valley_in_HSE06": {"electron": {"density_of_states": 1.6, "harmonic_mean": 1.3}, "hole": {"density_of_states": 3.1, "harmonic_mean": 2.7}}}, "notes_on_the_results": {"notes_with_values_in_HSE06_unless_they_name_another_method": ["In Ba_Hf–S_O(+2), S has left its site.", "This Ba_Hf–S_O(+1) lies 0.92 eV above the lowest that was found at that charge, and so is metastable. The level between the two charges' lowest states is at 3.18 eV from the valence band's edge.", "In Ba_Hf–S_O(+1), S has left its site.", "Ba_Hf–S_O(+1) is never the lowest charge (a negative U), by at least 0.85 eV: +2 and 0 are equal at 2.33 eV from the valence band's edge."]}, "run_times": ["HSE06 relaxation and search for lower electronic states in our DFT code, 4 runs (144 atoms): 35 to 44 s each on one H100.", "HSE06 in our DFT code: both charges' relaxations, the points of both curves, and the searches for lower electronic states (144 atoms): 218 s on one H100.", "HSE06 relaxation of the perfect supercell, and band edges in the primitive cell, in our DFT code (144 atoms): 19 s on one H200.", "HSE06 electron–phonon couplings with the band edges in our DFT code (144 atoms): 174 s on one H100.", "DD-r²SCAN in our DFT code: both charges' relaxations, the points of both curves, and the searches for lower electronic states (144 atoms): 261 s on one H100.", "DD-r²SCAN relaxation of the perfect supercell, and band edges in the primitive cell, in our DFT code (144 atoms): 17 s on one H200.", "HISS in our DFT code: both charges' relaxations, the points of both curves, and the searches for lower electronic states (144 atoms): 271 s on one H100.", "HISS relaxation of the perfect supercell, and band edges in the primitive cell, in our DFT code (144 atoms): 49 s on one H200.", "r²SCAN in our DFT code: both charges' relaxations, the points of both curves, and the searches for lower electronic states (144 atoms): 1,239 s on 32 vCPUs (AMD EPYC 9755).", "r²SCAN relaxation of the perfect supercell, and band edges in the primitive cell, in our DFT code (144 atoms): 20 s on 32 vCPUs (AMD EPYC)."]}